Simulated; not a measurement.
{"series": "Binding of H₂PO₄⁻, to give M(II) with 2 × phosphate, at a net charge of 0", "what_changes": "the element M", "about": "These values are gathered from the members' own records, and the series may have further members that aren't given here. A pair of members is compared in the methods that have both. The methods disagree on it if two put it in opposite orders, each by more than any stated margin, and it's otherwise too close to tell if one is within that margin. Signs are counted likewise. A percentage is null where the mean size is within the margin. Agreement between methods doesn't show that they're right.", "quantities": [{"quantity": "log₁₀ K of binding, with 12 outer waters", "methods_and_checks": ["Single points in def2-TZVPD and SMD water, with any CCSD(T) in a local approximation (DLPNO) and near its basis limit, on B3LYP-D4's structures and vibrations of the lowest forms that a learned potential proposed, at 25 °C. Any CCSD(T) has ωB97M-V's outer waters. All methods share their arrangements, which scatter by about 6 kJ/mol a solute, so small differences between members may be chance. Against 553 binding constants that were measured, or follow from measured constants, ωB97M-V's values with 12 outer waters were 2.5 powers of ten off on average (50% of their mean size), with a mean error of +1.8. The other methods' average misses were: PBE0-D3(BJ) 3.3, r²SCAN-D4 2.9, CCSD(T) 2.5 (on 131). Between like-charged cases that differ only in the ion or the ligand, the 2741 changes were off by 67% of their measured mean size, and 92% of the 1754 of a power of ten or more had the right sign. Within one oxidation state, the 2708 changes were off by 67% of their measured mean size, and 92% of the 1736 of a power of ten or more had the right sign. The check of ωB97M-V, whose marks were 2 powers of ten, 50% and 85%, was missed."], "members": [{"member": "Mn", "note": "[Mn(H₂PO₄)(H₂O)₅]⁺ + H₂PO₄⁻ ⇌ [Mn(H₂PO₄)₂(H₂O)₄] + H₂O.", "ωB97M-V": 0.6, "PBE0-D3(BJ)": 1.2, "r²SCAN-D4": 0.5}, {"member": "Co", "note": "[Co(H₂PO₄)(H₂O)₅]⁺ + H₂PO₄⁻ ⇌ [Co(H₂PO₄)₂(H₂O)₄] + H₂O.", "ωB97M-V": 1.5, "PBE0-D3(BJ)": 1.6, "r²SCAN-D4": 0.9}, {"member": "Ni", "note": "[Ni(H₂PO₄)(H₂O)₅]⁺ + H₂PO₄⁻ ⇌ [Ni(H₂PO₄)₂(H₂O)₄] + H₂O.", "ωB97M-V": -0.1, "PBE0-D3(BJ)": -0.5, "r²SCAN-D4": -1.3}, {"member": "Cu", "note": "[Cu(H₂PO₄)(H₂O)₄]⁺ + H₂PO₄⁻ ⇌ [Cu(H₂PO₄)₂(H₂O)₃] + H₂O.", "ωB97M-V": 2.9, "PBE0-D3(BJ)": 5.0, "r²SCAN-D4": 3.0}, {"member": "Zn", "note": "[Zn(H₂PO₄)(H₂O)₅]⁺ + H₂PO₄⁻ ⇌ [Zn(H₂PO₄)₂(H₂O)₃] + 2 H₂O.", "ωB97M-V": 0.1, "PBE0-D3(BJ)": 1.8, "r²SCAN-D4": 0.0}, {"member": "Cd", "note": "[Cd(H₂PO₄)(H₂O)₅]⁺ + H₂PO₄⁻ ⇌ [Cd(H₂PO₄)₂(H₂O)₄] + H₂O.", "ωB97M-V": 0.1, "PBE0-D3(BJ)": 0.1, "r²SCAN-D4": -0.2}, {"member": "Sn", "note": "[Sn(H₂PO₄)(H₂O)₄]⁺ + H₂PO₄⁻ ⇌ [Sn(H₂PO₄)₂(H₂O)] + 3 H₂O.", "ωB97M-V": -0.1, "PBE0-D3(BJ)": 1.9, "r²SCAN-D4": 0.4, "CCSD(T)": 1.7}, {"member": "Pb", "note": "[Pb(H₂PO₄)(H₂O)₄]⁺ + H₂PO₄⁻ ⇌ [Pb(H₂PO₄)₂(H₂O)₃] + H₂O.", "ωB97M-V": 2.5, "PBE0-D3(BJ)": 2.7, "r²SCAN-D4": 1.9, "CCSD(T)": 2.3}], "agreement": {"margin": 0.5, "all methods": {"on_each_member's_sign": {"agree": 3, "disagree": 0, "too_close_to_tell": 5}, "on_each_pair's_order": {"agree": 15, "disagree": 1, "too_close_to_tell": 12}}, "PBE0-D3(BJ) against ωB97M-V": {"on_each_member's_sign": {"agree": 4, "disagree": 0, "too_close_to_tell": 4}, "on_each_pair's_order": {"agree": 15, "disagree": 1, "too_close_to_tell": 12}, "mean_difference": 0.788, "mean_absolute_difference_as_percent_of_the_mean_size": 89.9, "mean_absolute_difference_in_changes_between_members_as_percent_of_their_mean_size": 84.5}, "r²SCAN-D4 against ωB97M-V": {"on_each_member's_sign": {"agree": 3, "disagree": 0, "too_close_to_tell": 5}, "on_each_pair's_order": {"agree": 16, "disagree": 0, "too_close_to_tell": 12}, "mean_difference": -0.287, "mean_absolute_difference_as_percent_of_the_mean_size": 44.3, "mean_absolute_difference_in_changes_between_members_as_percent_of_their_mean_size": 44.2}, "CCSD(T) against ωB97M-V": {"on_each_member's_sign": {"agree": 1, "disagree": 0, "too_close_to_tell": 1}, "on_each_pair's_order": {"agree": 1, "disagree": 0}, "mean_difference": 0.8, "mean_absolute_difference_as_percent_of_the_mean_size": 76.9, "mean_absolute_difference_in_changes_between_members_as_percent_of_their_mean_size": 76.9}}}, {"quantity": "log₁₀ K of binding, with no outer waters", "methods_and_checks": ["Single points in def2-TZVPD and SMD water, with any CCSD(T) in a local approximation (DLPNO) and near its basis limit, on B3LYP-D4's structures and vibrations of the lowest forms that a learned potential proposed, at 25 °C. Each species' form was chosen by ωB97M-V, allowing for outer waters, and so needn't be its lowest without them, or in another method. Against 553 binding constants that were measured, or follow from measured constants, ωB97M-V's values with no outer waters were 9.3 powers of ten off on average (185% of their mean size), with a mean error of +9.3. The other methods' average misses were: PBE0-D3(BJ) 10.0, r²SCAN-D4 10.1, LC-ωPBE-D3(BJ) 10.4, CCSD(T) 9.1 (on 188). Between like-charged cases that differ only in the ion or the ligand, the 2741 changes were off by 121% of their measured mean size, and 93% of the 1754 of a power of ten or more had the right sign. Within one oxidation state, the 2708 changes were off by 120% of their measured mean size, and 93% of the 1736 of a power of ten or more had the right sign. The check of ωB97M-V, whose marks were 2 powers of ten, 50% and 85%, was missed."], "members": [{"member": "Mn", "note": "[Mn(H₂PO₄)(H₂O)₅]⁺ + H₂PO₄⁻ ⇌ [Mn(H₂PO₄)₂(H₂O)₄] + H₂O.", "ωB97M-V": 6.4, "PBE0-D3(BJ)": 7.0, "r²SCAN-D4": 7.4, "LC-ωPBE-D3(BJ)": 7.1}, {"member": "Co", "note": "[Co(H₂PO₄)(H₂O)₅]⁺ + H₂PO₄⁻ ⇌ [Co(H₂PO₄)₂(H₂O)₄] + H₂O.", "ωB97M-V": 7.4, "PBE0-D3(BJ)": 7.7, "r²SCAN-D4": 8.2, "LC-ωPBE-D3(BJ)": 7.8}, {"member": "Ni", "note": "[Ni(H₂PO₄)(H₂O)₅]⁺ + H₂PO₄⁻ ⇌ [Ni(H₂PO₄)₂(H₂O)₄] + H₂O.", "ωB97M-V": 6.3, "PBE0-D3(BJ)": 6.4, "r²SCAN-D4": 7.1, "LC-ωPBE-D3(BJ)": 6.6}, {"member": "Cu", "note": "[Cu(H₂PO₄)(H₂O)₅]⁺ + H₂PO₄⁻ ⇌ [Cu(H₂PO₄)₂(H₂O)₄] + H₂O.", "ωB97M-V": 7.8, "PBE0-D3(BJ)": 8.4, "r²SCAN-D4": 8.8, "LC-ωPBE-D3(BJ)": 8.6}, {"member": "Zn", "note": "[Zn(H₂PO₄)(H₂O)₅]⁺ + H₂PO₄⁻ ⇌ [Zn(H₂PO₄)₂(H₂O)₃] + 2 H₂O.", "ωB97M-V": 5.3, "PBE0-D3(BJ)": 6.6, "r²SCAN-D4": 5.8, "LC-ωPBE-D3(BJ)": 7.1}, {"member": "Cd", "note": "[Cd(H₂PO₄)(H₂O)₅]⁺ + H₂PO₄⁻ ⇌ [Cd(H₂PO₄)₂(H₂O)₄] + H₂O.", "ωB97M-V": 7.2, "PBE0-D3(BJ)": 7.8, "r²SCAN-D4": 8.2, "LC-ωPBE-D3(BJ)": 7.8}, {"member": "Sn", "note": "[Sn(H₂PO₄)(H₂O)₄]⁺ + H₂PO₄⁻ ⇌ [Sn(H₂PO₄)₂(H₂O)] + 3 H₂O.", "ωB97M-V": 10.4, "PBE0-D3(BJ)": 11.1, "r²SCAN-D4": 10.5, "LC-ωPBE-D3(BJ)": 12.3, "CCSD(T)": 12.2}, {"member": "Pb", "note": "[Pb(H₂PO₄)(H₂O)₄]⁺ + H₂PO₄⁻ ⇌ [Pb(H₂PO₄)₂(H₂O)₃] + H₂O.", "ωB97M-V": 7.1, "PBE0-D3(BJ)": 7.6, "r²SCAN-D4": 8.0, "LC-ωPBE-D3(BJ)": 7.6, "CCSD(T)": 6.9}], "agreement": {"margin": 0.5, "all methods": {"on_each_member's_sign": {"agree": 8, "disagree": 0}, "on_each_pair's_order": {"agree": 19, "disagree": 0, "too_close_to_tell": 9}}, "PBE0-D3(BJ) against ωB97M-V": {"on_each_member's_sign": {"agree": 8, "disagree": 0}, "on_each_pair's_order": {"agree": 21, "disagree": 0, "too_close_to_tell": 7}, "mean_difference": 0.587, "mean_absolute_difference_as_percent_of_the_mean_size": 8.1, "mean_absolute_difference_in_changes_between_members_as_percent_of_their_mean_size": 23.1}, "r²SCAN-D4 against ωB97M-V": {"on_each_member's_sign": {"agree": 8, "disagree": 0}, "on_each_pair's_order": {"agree": 23, "disagree": 0, "too_close_to_tell": 5}, "mean_difference": 0.762, "mean_absolute_difference_as_percent_of_the_mean_size": 10.5, "mean_absolute_difference_in_changes_between_members_as_percent_of_their_mean_size": 20.5}, "LC-ωPBE-D3(BJ) against ωB97M-V": {"on_each_member's_sign": {"agree": 8, "disagree": 0}, "on_each_pair's_order": {"agree": 19, "disagree": 0, "too_close_to_tell": 9}, "mean_difference": 0.875, "mean_absolute_difference_as_percent_of_the_mean_size": 12.1, "mean_absolute_difference_in_changes_between_members_as_percent_of_their_mean_size": 41.5}, "CCSD(T) against ωB97M-V": {"on_each_member's_sign": {"agree": 2, "disagree": 0}, "on_each_pair's_order": {"agree": 1, "disagree": 0}, "mean_difference": 0.8, "mean_absolute_difference_as_percent_of_the_mean_size": 11.4, "mean_absolute_difference_in_changes_between_members_as_percent_of_their_mean_size": 60.6}}}, {"quantity": "the product's shortest bond from the centre to that ligand, in Å", "methods_and_checks": ["B3LYP-D4 in C-PCM water, with no outer waters. Each species' form was chosen by ωB97M-V, allowing for outer waters, and so needn't be its lowest without them, or in another method."], "members": [{"member": "Mn", "note": "In [Mn(H₂PO₄)₂(H₂O)₄].", "B3LYP-D4": 2.157}, {"member": "Co", "note": "In [Co(H₂PO₄)₂(H₂O)₄].", "B3LYP-D4": 2.093}, {"member": "Ni", "note": "In [Ni(H₂PO₄)₂(H₂O)₄].", "B3LYP-D4": 2.069}, {"member": "Cu", "note": "In [Cu(H₂PO₄)₂(H₂O)₄].", "B3LYP-D4": 1.981}, {"member": "Zn", "note": "In [Zn(H₂PO₄)₂(H₂O)₃].", "B3LYP-D4": 1.985}, {"member": "Cd", "note": "In [Cd(H₂PO₄)₂(H₂O)₄].", "B3LYP-D4": 2.293}, {"member": "Sn", "note": "In [Sn(H₂PO₄)₂(H₂O)].", "B3LYP-D4": 2.16}, {"member": "Pb", "note": "In [Pb(H₂PO₄)₂(H₂O)₃].", "B3LYP-D4": 2.452}]}]}